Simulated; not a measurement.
{"formula": "RbSbBrF3", "space_group": "P-1", "property": "point defect", "of": {"defect": "F vacancy", "site": ["F", "2i", 0.2209, 0.2584, 0.6988]}, "method": {"name": "HSE06 supercell at one k-point, with the atoms held where r²SCAN left them after a search in PBEsol, and corrected for its size", "program": "VASP 6.6.1, with our DFT code for the band gap and the permittivities, and pydefect 0.10.1 for the correction", "known_error": "Seven anion vacancies' levels were 0.5 eV from measured ones on average."}, "notes": ["The remaining notes are on the crystal's structure and ground state.", "The gap of a halide in r²SCAN is typically 25 to 35% too narrow, by our tests."], "caution": "Some of these results are doubtful; see the notes after them.", "structure": {"cell": {"a": 4.494, "b": 7.7, "c": 8.97, "alpha": 110.45, "beta": 100.04, "gamma": 104.07}, "sites": [["Rb", "2i", 0.0148, 0.189, 0.3504], ["Sb", "2i", 0.314, 0.6608, 0.2078], ["Br", "2i", 0.437, 0.2675, 0.0714], ["F", "2i", 0.2209, 0.2584, 0.6988], ["F", "2i", 0.305, 0.6232, 0.415], ["F", "2i", 0.3962, 0.9446, 0.3189]], "relaxed_in": "r²SCAN", "starting_structure": "a measured one from the Crystallography Open Database"}, "values": {"host_band_gap_eV": 4.77, "stable_charges": [1, 0, -1], "transition_levels": [{"charges": "+1/0", "above_valence_band_eV": 2.68, "below_conduction_band_eV": 2.1}, {"charges": "0/-1", "above_valence_band_eV": 3.01, "below_conduction_band_eV": 1.76}]}, "ground_state": {"method": "r²SCAN", "program": "our DFT code", "energy_above_hull_meV_per_atom": 0, "magnetic_order": "none"}, "notes_on_the_results": {"notes": ["Charges from +1 to −1 were calculated, in a supercell of 48 atoms whose images lie 9.8 Å apart. There, at one mean-value k-point, away from Γ, VASP relaxed seven defect structures with PBEsol, and then, with r²SCAN, the best at each charge that the defect held. A relaxation stops, often at its first step in the second functional, once it is predicted to gain under 4 meV more in the first or 8 meV in the second, and that gain is counted. One that runs out of steps may have up to 50 meV left. The size correction (after Kumagai and Oba) uses a static permittivity of 5.6 to 10.1 by axis. Of three sites it is on the one that is lowest at a charge of +1, by 0.03 and 0.18 eV in PBEsol. Its other charges were started only there, and on another site its levels may differ.", "VASP then ran HSE06 on three of the defect's structures and on the perfect cell, with the atoms held. Those are the states that were stable in r²SCAN or might become so, and the hybrid hasn't tested any other charge. The valence-band top is the perfect cell's highest level, moved by r²SCAN's step from its k-point to the true top, and the gap of 4.8 eV is HSE06's by our DFT code. These values leave out spin–orbit coupling, which narrows the ground state's gap by 0.08 eV.", "As the Fermi level rises through the gap, the defect's charge goes from +1 to 0, then −1. (+1/0) lies 2.68 eV above the valence-band top and 2.10 eV below the conduction-band bottom. (0/−1) lies 3.01 eV above the valence-band top and 1.76 eV below the conduction-band bottom.", "Counting from the valence-band top, the study from r²SCAN's energies, in the same gap, has (+1/0) at 2.63 eV; (0/−1) at 2.96 eV.", "At a charge of +1, its nearest Sb (at first 1.96 Å away) moves about 0.7 Å outwards. At a charge of 0, with one unpaired electron and 74% of the atoms' spin on one Sb, its nearest Sb (at first 1.96 Å away) moves about 0.35 Å inwards. At a charge of −1, its nearest Sb (at first 1.96 Å away) moves about 0.6 Å inwards.", "HSE06 often makes so wide a gap too narrow, by a few tenths of an eV or, in the widest, by over 2 eV, so levels may lie further from one edge or both than is given, and one just inside the true gap may be missed."]}, "run_times": {"this_property": ["Our DFT code, r²SCAN single point (12 atoms, 45 k-points): 10 s on 4 vCPUs (Intel Xeon).", "Our DFT code, r²SCAN single point (12 atoms, 168 k-points): 9 s on 16 vCPUs (AMD EPYC).", "Our DFT code, HSE06 single point with band energies (12 atoms, 24 k-points, bands at 5 k-points): 96 s on 16 vCPUs (AMD EPYC).", "Our DFT code, r²SCAN single point with band energies (12 atoms, 84 k-points, bands at 4 k-points): 15 s on 4 vCPUs (Intel Xeon).", "Our DFT code, r²SCAN DFPT Γ-point phonons, permittivity and Born charges with their ground state (12 atoms, 45 k-points, further k-points of its own for the field's response): 31 s on 16 vCPUs (AMD EPYC).", "pydefect, finite-size charge corrections, 8 runs: 2 to 3 s each on 4 vCPUs (AMD EPYC), summing to 22 s.", "Its runs, timed or not, include those on the perfect crystal, and the semilocal search for the defect's structures."]}}